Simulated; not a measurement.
{"formula": "La2Zn", "space_group": "C2/m", "property": "electric field gradients and quadrupole couplings", "method": {"name": "r²SCAN", "program": "dft", "known_error": "In our tests on 74 crystals, 83 quadrupole couplings of various elements lay typically 10% from the measured ones, and within 25% four times in five, though small ones can be far off."}, "notes": ["The gradients are for atoms at rest. Vzz is the tensor's principal value of largest size. A coupling is the size of eQVzz/h, for the isotope's tabulated quadrupole moment Q (Stone, IAEA, INDC(NDS)-0833, 2021). A site's number counts its element's sites in the structure's order."], "caution": "Some of these results are doubtful; see the notes after them.", "structure": {"cell": {"a": 12.464, "b": 3.766, "c": 9.169, "beta": 123.09}, "sites": [["La", "4i", 0.0842, 0, 0.3462], ["La", "4i", 0.3411, 0, 0.942], ["Zn", "4i", 0.3762, 0, 0.3475]], "relaxed_in": "r²SCAN", "starting_structure": "a calculated one from the Alexandria database"}, "values": {"sites": {"La1": {"Vzz_1e21_V_per_m2": -8.04, "asymmetry": 0.97, "Vzz_axis": "along a", "isotope": "139La", "quadrupole_coupling_size_MHz": 40.1, "highest_NQR_line_MHz": 7.72}, "La2": {"Vzz_1e21_V_per_m2": -14.1, "asymmetry": 0.48, "Vzz_axis": "at 39° to its shortest bond (to Zn)", "isotope": "139La", "quadrupole_coupling_size_MHz": 70.5, "highest_NQR_line_MHz": 14.7}, "Zn": {"Vzz_1e21_V_per_m2": 5.61, "asymmetry": 0.25, "isotope": "67Zn", "quadrupole_coupling_size_MHz": 16.5, "highest_NQR_line_MHz": 4.9}}}, "ground_state": {"method": "r²SCAN", "program": "dft", "energy_above_hull_meV_per_atom": 57, "magnetic_order": "none"}, "notes_on_the_results": {"notes": ["At Zn, a coarser mesh of k-points may change the gradient by up to a quarter, or by 0.04 × 10²¹ V/m² where it is small.", "Where the asymmetry is near 1, Vzz's sign and axis say little.", "The remaining notes are on the crystal's structure and ground state.", "The crystal lies 57 meV per atom above another structure of this formula, one built by analogy with a form of La₂Mg, in space group I4/mmm."]}, "run_times": {"this_property": ["r²SCAN single point with electric field gradients, 2 runs (6 atoms): 15 s (1,080 k-points) and 65 s (2,400 k-points) on 16 vCPUs (Intel Xeon)."]}}